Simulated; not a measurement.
{"formula": "RbMnF3", "space_group": "Pm-3m", "property": "cell", "units": {"volume": "Å³ per atom", "a": "Å"}, "notes": ["A calculated cell leaves out zero-point and thermal expansion, unless its method names them.", "The starting structure is a calculated one from the Materials Project, with 5 atoms in the primitive cell.", "The ground states with a U are in r²SCAN+U (U = 1.7 eV on Mn) and PBE+U (U = 3.9 eV on Mn).", "Each ground state has the lowest of a few collinear magnetic orders, which needn't be the real crystal's.", "A method without structure_from relaxed the crystal itself. Its time sums all of its runs on this crystal, with any search of magnetic orders. A method with structure_from starts from that ground state, whose runs its time leaves out, and so does one with relaxed_again_from, which then relaxes the crystal by its own method. Runs on elements and free atoms, which many crystals share, are mostly left out too. Machines differ, so like runs' times can differ severalfold. K-points are counted before symmetry."], "calculated": {"the local density approximation": [{"method": "LDA", "program": "dft", "values": {"volume": 14.02, "a": 4.123}, "magnetic_order": "antiferromagnetic", "vCPU_hours": 0.099, "longest_run": "LDA relaxation (10 atoms, 4×4×4 k-mesh, spin-polarised, 4 steps): 14 s on 4 vCPUs (Intel Xeon)"}], "GGAs": [{"method": "BLYP", "program": "dft", "values": {"volume": 16.35, "a": 4.34}, "magnetic_order": "antiferromagnetic", "vCPU_hours": 0.064, "longest_run": "BLYP single point (10 atoms, 54 k-points, spin-polarised, light settings): 8 s on 4 vCPUs (Intel Xeon)"}, {"method": "PBE", "program": "dft", "values": {"volume": 15.92, "a": 4.301}, "magnetic_order": "antiferromagnetic", "vCPU_hours": 0.066, "longest_run": "PBE single point with band energies (10 atoms, 6×6×6 k-mesh, bands at 32 k-points, spin-polarised): 21 s on 4 vCPUs (Intel Xeon)"}, {"method": "PBEsol", "program": "dft", "values": {"volume": 14.9, "a": 4.207}, "magnetic_order": "antiferromagnetic", "vCPU_hours": 0.056, "longest_run": "PBEsol single point with band energies (10 atoms, 7×7×7 k-mesh, bands at 33 k-points, spin-polarised): 9 s on 4 vCPUs (AMD EPYC)"}, {"method": "revPBE", "program": "dft", "values": {"volume": 16.7, "a": 4.37}, "magnetic_order": "antiferromagnetic", "vCPU_hours": 0.052, "longest_run": "revPBE single point with band energies (10 atoms, 6×6×6 k-mesh, bands at 12 k-points, spin-polarised): 12 s on 4 vCPUs (Intel Xeon)"}, {"method": "RPBE", "program": "dft", "values": {"volume": 16.93, "a": 4.391}, "magnetic_order": "antiferromagnetic", "vCPU_hours": 0.066, "longest_run": "RPBE single point with band energies (10 atoms, 6×6×6 k-mesh, bands at 32 k-points, spin-polarised): 16 s on 4 vCPUs (Intel Xeon)"}], "GGAs with dispersion forces": [{"method": "PBE+D3", "program": "dft", "values": {"volume": 15.61, "a": 4.274}, "magnetic_order": "antiferromagnetic", "vCPU_hours": 0.048, "longest_run": "PBE+D3 single point with band energies (10 atoms, 6×6×6 k-mesh, bands at 32 k-points, spin-polarised): 9 s on 4 vCPUs (AMD EPYC)"}, {"method": "revPBE+D3", "program": "dft", "values": {"volume": 16.08, "a": 4.316}, "magnetic_order": "antiferromagnetic", "vCPU_hours": 0.051, "longest_run": "revPBE+D3 single point with band energies (10 atoms, 6×6×6 k-mesh, bands at 32 k-points, spin-polarised): 9 s on 4 vCPUs (AMD EPYC)"}], "meta-GGAs": [{"method": "r²SCAN", "program": "dft", "values": {"volume": 15.18, "a": 4.234}, "magnetic_order": "antiferromagnetic", "vCPU_hours": 0.11, "longest_run": "r²SCAN single point with band energies (10 atoms, 7×7×7 k-mesh, bands at 33 k-points, spin-polarised): 25 s on 4 vCPUs (Intel Xeon)"}, {"method": "r²SCAN+D3", "program": "dft", "values": {"volume": 15.04, "a": 4.221}, "magnetic_order": "antiferromagnetic", "vCPU_hours": 0.088, "longest_run": "r²SCAN+D3 single point (10 atoms, 7×7×7 k-mesh, spin-polarised): 23 s on 4 vCPUs (Intel Xeon)"}, {"method": "r²SCAN+D4", "program": "dft", "values": {"volume": 15.1, "a": 4.226}, "magnetic_order": "antiferromagnetic", "vCPU_hours": 0.08, "longest_run": "r²SCAN+D4 single point with band energies (10 atoms, 7×7×7 k-mesh, bands at 33 k-points, spin-polarised): 14 s on 4 vCPUs (AMD EPYC)"}, {"method": "r²SCAN+rVV10", "program": "dft", "values": {"volume": 14.95, "a": 4.212}, "magnetic_order": "antiferromagnetic", "vCPU_hours": 0.14, "longest_run": "r²SCAN+rVV10 single point (10 atoms, 7×7×7 k-mesh, spin-polarised): 20 s on 4 vCPUs (Intel Xeon)"}], "functionals with a Hubbard U": [{"method": "PBE+U", "program": "dft", "values": {"volume": 16.19, "a": 4.326}, "magnetic_order": "antiferromagnetic", "vCPU_hours": 0.07, "longest_run": "PBE+U single point (10 atoms, 6×6×6 k-mesh, spin-polarised): 13 s on 4 vCPUs (Intel Xeon)"}, {"method": "r²SCAN+U", "program": "dft", "values": {"volume": 15.28, "a": 4.244}, "magnetic_order": "antiferromagnetic", "vCPU_hours": 0.099, "longest_run": "r²SCAN+U single point (10 atoms, 6×6×6 k-mesh, spin-polarised): 14 s on 4 vCPUs (Intel Xeon)"}], "hybrid functionals": [{"method": "B3LYP", "program": "dft", "values": {"volume": 15.74, "a": 4.285}, "magnetic_order": "antiferromagnetic", "vCPU_hours": 0.73, "longest_run": "B3LYP relaxation (10 atoms, 3×3×3 k-mesh, spin-polarised, 4 steps): 45 s on 16 vCPUs (AMD EPYC)"}, {"method": "HSE06", "program": "dft", "values": {"volume": 15.44, "a": 4.258}, "magnetic_order": "antiferromagnetic", "vCPU_hours": 0.74, "longest_run": "HSE06 relaxation (10 atoms, 3×3×3 k-mesh, spin-polarised, 4 steps): 51 s on 16 vCPUs (Intel Xeon)"}, {"method": "HSE06+D3", "program": "dft", "values": {"volume": 15.04, "a": 4.221}, "magnetic_order": "antiferromagnetic", "vCPU_hours": 0.78, "longest_run": "HSE06+D3 relaxation (10 atoms, 3×3×3 k-mesh, spin-polarised, 4 steps): 53 s on 16 vCPUs (AMD EPYC)"}, {"method": "HSEsol", "program": "dft", "values": {"volume": 14.79, "a": 4.198}, "magnetic_order": "antiferromagnetic", "vCPU_hours": 0.79, "longest_run": "HSEsol relaxation (10 atoms, 3×3×3 k-mesh, spin-polarised, 4 steps): 39 s on 16 vCPUs (AMD EPYC)"}, {"method": "PBE0", "program": "dft", "values": {"volume": 15.41, "a": 4.256}, "magnetic_order": "antiferromagnetic", "vCPU_hours": 0.72, "longest_run": "PBE0 relaxation (10 atoms, 3×3×3 k-mesh, spin-polarised, 4 steps): 57 s on 16 vCPUs (AMD EPYC)"}, {"method": "r²SCAN0", "program": "dft", "values": {"volume": 14.96, "a": 4.213}, "magnetic_order": "antiferromagnetic", "vCPU_hours": 0.94, "longest_run": "r²SCAN0 single point (10 atoms, 3×3×3 k-mesh, spin-polarised): 56 s on 16 vCPUs (AMD EPYC)"}, {"method": "r²SCANh", "program": "dft", "values": {"volume": 15.04, "a": 4.221}, "magnetic_order": "antiferromagnetic", "vCPU_hours": 0.61, "longest_run": "r²SCANh relaxation (10 atoms, 3×3×3 k-mesh, spin-polarised, 4 steps): 36 s on 16 vCPUs (AMD EPYC)"}]}}